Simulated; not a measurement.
{"formula": "SrYCuS3", "space_group": "Pnma", "property": "spin–orbit splittings at the band edges", "method": {"name": "r²SCAN with spin–orbit coupling", "program": "dft", "known_error": "In our tests on 11 semiconductors with no atom heavier than tellurium, r²SCAN's split-off energies were typically 5% under the measured ones (in Carrier and Wei, arXiv:cond-mat/0403409), while its gaps are usually too narrow, and its spin splittings have had only one test against measurement (Sakano et al., arXiv:1205.3005)."}, "notes": ["The bands, and so the gap, were made self-consistent with spin–orbit coupling, with no atom moved.", "The crystal has an inversion, which with time reversal keeps every level twofold, so no band's spins are split.", "The remaining notes are on the crystal's structure and ground state.", "r²SCAN puts Cu's and Ag's filled d levels too high, so such a compound's gap is typically 0.6 to 1.1 eV too narrow, and can close."], "structure": {"cell": {"a": 10.267, "b": 3.932, "c": 12.987}, "sites": [["Sr", "4c", 0.2247, 0.25, 0.0018], ["Y", "4c", 0.4832, 0.25, 0.7584], ["Cu", "4c", 0.2659, 0.25, 0.2767], ["S", "4c", 0.0921, 0.25, 0.3903], ["S", "4c", 0.237, 0.25, 0.6741], ["S", "4c", 0.4495, 0.25, 0.3812]], "relaxed_in": "r²SCAN", "starting_structure": "a guess, made by putting other elements into another crystal's structure, and relaxing or resizing it with learned potentials"}, "values": {"r²SCAN_gap_without_the_coupling_eV": 1.53, "r²SCAN_gap_with_the_coupling_eV": 1.53, "valence_top_at": "Γ", "conduction_bottom_at": "Γ", "valence_spin_splitting_meV": 0, "valence_spin_splitting_coefficient_α_eV_Å": 0, "conduction_spin_splitting_meV": 0, "conduction_spin_splitting_coefficient_α_eV_Å": 0}, "ground_state": {"method": "r²SCAN", "program": "dft", "energy_above_hull_meV_per_atom": 0, "magnetic_order": "none"}, "notes_on_the_results": {"notes": ["Without the coupling, neither edge is a threefold level that lies clear of the other bands, so no split-off energy is given."]}, "run_times": {"this_property": ["r²SCAN+SOC single point with band energies (24 atoms, 20 k-points, with a search for the band edges over many further k-points): 27 s on 16 vCPUs (AMD EPYC)."]}}